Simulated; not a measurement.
{"formula": "LiScSiO4", "space_group": "Pnma", "property": "large polarons", "method": {"name": "r²SCAN, by Fröhlich's model and Feynman's solution of it, from the band masses, the Born charges and the vibrations at Γ", "program": "dft", "known_error": "In our tests on six simple semiconductors and halides, the electrons' coupling lay within 20% of the value that follows from measurements in five (listed by Devreese, arXiv:cond-mat/0004497) and was half of it in CuCl (whose measured phonon we took from memory), and holes, edges of d or f bands and compounds of Pb, Bi or Po weren't tested."}, "notes": ["Masses are in electron masses, at the polar phonons' energy from each band edge, and α is the Fröhlich coupling. The model leaves out short-range forces, which can trap a carrier whatever its α.", "Here k is in the reciprocal vectors of the cell that is given.", "The remaining notes are on the crystal's structure and ground state.", "The gap in r²SCAN is typically 20 to 30% too narrow, by our tests."], "values": {"electron_frohlich_coupling": 5.48, "electron_polaron_binding_meV": 486, "electron_polaron_mass_m_e": null, "hole_frohlich_coupling": null, "hole_polaron_binding_meV": null, "hole_polaron_mass_m_e": null, "mean_longitudinal_polar_phonon_meV": 81}, "structure": {"cell": {"a": 10.414, "b": 5.97, "c": 4.807}, "sites": [["Li", "4a", 0, 0, 0], ["Sc", "4c", 0.2256, 0.25, 0.4924], ["Si", "4c", 0.4094, 0.25, 0.9314], ["O", "4c", 0.0528, 0.25, 0.699], ["O", "4c", 0.4004, 0.25, 0.2646], ["O", "8d", 0.1679, 0.5393, 0.2824]], "relaxed_in": "r²SCAN", "starting_structure": "a measured one from the Crystallography Open Database"}, "ground_state": {"method": "r²SCAN", "program": "dft", "energy_above_hull_meV_per_atom": 0, "magnetic_order": "none"}, "notes_on_the_results": {"notes": ["ε∞ is 3.23 and ε₀ is 11.1, and 1/ε∞ − 1/ε₀, as a mean over directions, is 0.219. The longitudinal polar modes that screen most lie between 48 and 132 meV.", "Electrons, at Γ: the conductivity mass is 4.4, and α uses ⟨√m⟩² = 3.6. Summed over the polar modes, α is 5.48, and with a mean phonon of 81 meV the length √(ħ/2mω) is 3.6 Å. The polaron is bound by 486 meV, and its mass is 25. With the band's anisotropy, the coupling adds to the polaron's mass, to first order, as α = 6.09 would in a round band. By direction and band, the masses run from about 2.2 to 9.2 or more, so one mass stands for them only roughly. The polaron's mass counts as no value, since at so strong a coupling it rises steeply with any error in α, and the carrier may trap itself.", "Holes, at the zone-boundary point k = (0.5, 0, 0.5): by our interpolation, one of their bands is flat, or curves the other way, in some direction, so no mass is given, and the model isn't applied.", "Each band within 0.12 eV of an edge is calculated out to 0.4 Å⁻¹ from it, and interpolated smoothly between the calculated directions. The conductivity mass is from the carriers' mean squared speed in those bands, by Boltzmann's weights. Their kT is set to two fifths of the phonons' energy, so that a parabolic band's current would be carried at that energy.", "For the coupling and the range of masses, a band is taken as a parabola in each direction, which understates α and the polaron's mass where it flattens further out. Where it doesn't reach the phonons' energy, the parabola is fitted where it comes nearest to that, and is rough. In the coupling, a split-off band counts by its Boltzmann factor at 300 K, or is left out if it's over 0.04 eV away and flat in some direction. A polaron's mass is the conductivity mass times the factor that Feynman's whole solution gives for the ellipsoid that best fits its band."]}, "run_times": {"this_property": ["r²SCAN DFPT Γ-point phonons, permittivity and Born charges with their ground state (28 atoms, 36 k-points, further k-points of its own for the field's response): 55 s on 16 vCPUs (AMD EPYC).", "r²SCAN single point with band energies, 2 runs (28 atoms, 36 k-points, bands at 56 k-points): 10 to 11 s each on 16 vCPUs (AMD EPYC).", "r²SCAN single point with band energies, 2 runs (28 atoms, 36 k-points, bands at 4 k-points): 12 to 13 s each on 4 vCPUs (AMD EPYC).", "Together these used 22 vCPU-minutes."]}}